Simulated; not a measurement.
{"formula": "Ti5Ge3", "space_group": "P6_3/mcm", "property": "relaxed structure and ground state", "method": {"name": "r²SCAN", "program": "ABINIT 10.8.3", "in_general": "The crystal is relaxed with density functional theory in ABINIT, a plane-wave PAW code, using r²SCAN, a meta-GGA functional, with spin. DFT starts from a learned potential's guess (PET-MAD or PET-OMat) where that lies near the starting structure, and from the starting structure too where the guess goes far. A few collinear magnetic orders are tried wherever a moment survives, and the relaxation keeps the starting symmetry unless such an order lowers it. All this is at 0 K, for perfectly ordered crystals, without zero-point energy, spin–orbit coupling, a Hubbard U or long-range dispersion forces. ABINIT's PAW files are the JTH set, which was made with PBE."}, "values": {"volume_Å3_per_atom": 16.13, "density_g_per_cm3": 5.88, "formation_energy_eV_per_atom": -0.748, "band_gap_eV": 0.0, "magnetic_order": "none"}, "structure": {"cell": {"a": 7.566, "c": 5.207}, "sites": [["Ti", "4d", "1/3", "2/3", 0], ["Ti", "6g", 0.2517, 0, 0.25], ["Ge", "6g", 0.6112, 0, 0.25]], "relaxed_in": "r²SCAN", "starting_structure": "a measured one from the Crystallography Open Database", "before_relaxation": {"space_group": "P6_3/mcm", "cell": {"a": 7.537, "c": 5.223}, "sites": [["Ti", "4d", "1/3", "2/3", 0], ["Ti", "6g", 0.23, 0, 0.25], ["Ge", "6g", 0.6, 0, 0.25]]}}, "measured": ["Measured at an unlisted temperature: a = 7.537 Å and c = 5.223 Å (Journal of Metals 3, 772, 1951; COD 1539020). The relaxed volume is 0.5% larger. In the measured cell, the relaxed fractional coordinates put every atom within 0.17 Å of its measured place."], "notes_on_the_results": {"notes": ["Relaxed Ti₅Ge₃: space group P6_3/mcm, 16 atoms in the primitive cell, 16.13 Å³ per atom, 5.88 g/cm³", "Neighbours: Ti1 has 8 Ti (2 at 2.60 and 6 at 3.16 Å) and 6 Ge at 2.68 Å. Ti2 has 5 Ge (2 at 2.58, 1 at 2.72 and 2 at 2.80 Å) and 10 Ti (4 at 3.16, 4 at 3.23 and 2 at 3.30 Å). Ge has 9 Ti at 2.58 to 2.80 Å and 2 Ge at 3.10 Å.", "Formation energy: −0.748 eV per atom, from ω-Ti (space group P6/mmm, lower in r²SCAN than its usual form) and Ge (space group Fd-3m).", "Magnetism: no moments.", "This is the lowest state found from two collinear starts. On the structure relaxed from parallel spins, rougher runs with fewer k-points give the states these energies in meV per magnetic atom: parallel, −2.1; no moments, 0. With each relaxed and with the full k-points, none of them keeps its moments. The atoms that count as magnetic here are 2/5 of the Ti.", "Band gap (r²SCAN): none, so it is a metal. The density of states at the Fermi level, averaged over about 0.1 eV, is 0.55 per eV per atom."]}, "run_times": {"this_calculation": ["ABINIT, r²SCAN single point, 6 runs (16 atoms): from 5.6 min (150 k-points, light settings) to 28 min (216 k-points, spin-polarised) on 16 vCPUs, summing to 95 min.", "The learned potential PET-OMat, finite-difference Hessian to precondition DFT's relaxation, 2 runs (16 atoms): 9 to 18 s each on 4 vCPUs (AMD EPYC).", "ABINIT, r²SCAN relaxation, 2 runs (16 atoms): 14 min (216 k-points, 2 steps) and 18 min (96 k-points, 3 steps) on 16 vCPUs (Intel Xeon).", "ABINIT, r²SCAN single point with band energies (16 atoms, 216 k-points, bands at 68 k-points): 23 min on 16 vCPUs (AMD EPYC).", "Together these used 40 vCPU-hours."]}}